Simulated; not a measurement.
{"material": "Al₀.₁₂₅Ga₀.₈₇₅N/Al₀.₆₂₅Ga₀.₃₇₅N on GaN(0001)", "family": "junctions of wurtzite nitrides and oxides", "design": {"substrate": "GaN", "face": "0001", "first": "Al0.125Ga0.875N", "second": "Al0.625Ga0.375N"}, "junction": "Al₀.₁₂₅Ga₀.₈₇₅N/Al₀.₆₂₅Ga₀.₃₇₅N on GaN(0001)", "substrate": "GaN", "face": "0001", "method": "VASP. Each layer is strained to the substrate's lattice and relaxed in r²SCAN+rVV10. Its band edges are HSE06's, plus the shift that spin–orbit coupling gives the valence edge in r²SCAN. A superlattice of the two, relaxed in r²SCAN, lines them up. An alloy's conduction edge is the centre of its lowest unfolded valley.", "check_against_measurements": {"summary": "Against ten measured wurtzite junctions, all with GaN or ZnO as one side, changes in the barrier for holes were worse than predicting none. That comes from ScAlN on GaN, which missed a second-hand value (Jin et al., 2020, as quoted by Lonergan et al., 2026) by 0.79 eV. Our DFT code gives the same barrier within 0.01, and the cause is unchecked. Scandium was left out of these rules after that was seen. The other nine missed by 0.07 on average, where their measured barriers average only 0.11 and none is over 0.25, so they miss the bar too. Of four barriers for electrons, two came out at about half the measured value, and one at over twice it. Larger barriers are unchecked, and the gaps weren't scored.", "properties": {"barrier for electrons": {"bar": "missed, with only four measured junctions against the six needed, which were 0.18 eV off on barriers that average 0.33", "least_change_taken_as_resolved": "0.35 eV"}, "barrier for holes": {"bar": "missed, with an error in a change of 0.25 eV, or 0.09 without one junction with scandium, where predicting no change has 0.17 and the bar is half of that", "least_change_taken_as_resolved": "0.35 eV"}}, "failed": {"barrier for holes, counting one junction with scandium, which was then left out of the family": "an error in a change of 0.25 eV, against a bar of 0.09 and 0.17 for predicting no change"}}, "limits": "The atoms are at rest and the interfaces abrupt. Each layer is taken as coherent and uniform, whether or not it could be grown so. This method's gaps are mostly too small, by up to about 0.3 eV in cubic III–V compounds, 0.5 in cubic II–VI ones and 0.9 in ZnO, so it can close a narrow gap that is really open. On this polar face the layers' polarisation gives them fields. The barriers are the steps at the interfaces, without those. An alloy's small cell can split its top valence bands without any strain, which lifts its valence edge. The small cell also mixes the valleys, so the conduction edge can lie 0.3 eV above the cell's lowest level, and is then uncertain by about 0.1. The line-up is the mean over two cuts of the alloy's cell, of which the first is shown.", "definition": "A barrier is the step in energy that a carrier meets in passing from the first layer into the second, as the mean of the superlattice's two interfaces. For electrons it is the second layer's conduction edge less the first's, and for holes the first layer's valence edge less the second's.", "barriers_eV": {"HSE06": {"electrons": 0.594, "holes": 0.25}, "HSE06 with spin–orbit coupling": {"electrons": 0.594, "holes": 0.25}}, "alignment_as_calculated": "of type I, with both carriers in the first layer, though its smaller barrier is near enough to zero for the method's error to change the type", "fields_along_0001_in_the_superlattices_layers_MV_per_cm": [-2.5, 2.5], "first_layer": {"material": "Al0.125Ga0.875N", "cell": "one special quasirandom structure of 32 atoms", "unstrained_a_by_Vegards_law_A": 3.172, "mean_strain_in_plane_percent": 0.32, "strain_along_growth_axis_percent": -0.09, "mean_tensile_stress_in_plane_GPa": 1.6, "mean_bond_lengths_A": {"Al–N": 1.899, "Ga–N": 1.949}, "band_gap_eV": {"HSE06": 3.467, "HSE06 with spin–orbit coupling": 3.466}, "HSE06_valleys_above_conduction_edge_eV": {"Γ": [0.0], "U": [2.03, 2.03, 2.03], "K": [2.87], "M": [2.89, 2.9, 2.89]}, "r2SCAN_splitting_of_top_two_valence_bands_by_strain_and_the_cells_low_symmetry_eV": 0.006, "structure_before_relaxing": {"cell_A": [[6.364, 0.0, 0.0], [-3.182, 5.511, 0.0], [0.0, 0.0, 10.291]], "symbols": ["Al", "N", "Ga", "N", "Ga", "N", "Ga", "N", "Ga", "N", "Al", "N", "Ga", "N", "Ga", "N", "Ga", "N", "Ga", "N", "Ga", "N", "Ga", "N", "Ga", "N", "Ga", "N", "Ga", "N", "Ga", "N"], "positions_A": [[0.0, 1.837, 1.286], [0.0, 1.837, 3.216], [1.591, 0.919, 3.859], [1.591, 0.919, 0.643], [0.0, 1.837, 6.432], [0.0, 1.837, 8.361], [1.591, 0.919, 9.004], [1.591, 0.919, 5.788], [-1.591, 4.593, 1.286], [-1.591, 4.593, 3.216], [0.0, 3.674, 3.859], [0.0, 3.674, 0.643], [-1.591, 4.593, 6.432], [-1.591, 4.593, 8.361], [0.0, 3.674, 9.004], [0.0, 3.674, 5.788], [3.182, 1.837, 1.286], [3.182, 1.837, 3.216], [4.773, 0.919, 3.859], [4.773, 0.919, 0.643], [3.182, 1.837, 6.432], [3.182, 1.837, 8.361], [4.773, 0.919, 9.004], [4.773, 0.919, 5.788], [1.591, 4.593, 1.286], [1.591, 4.593, 3.216], [3.182, 3.674, 3.859], [3.182, 3.674, 0.643], [1.591, 4.593, 6.432], [1.591, 4.593, 8.361], [3.182, 3.674, 9.004], [3.182, 3.674, 5.788]]}, "structure_after_relaxing": {"cell_A": [[6.364, 0.0, 0.0], [-3.182, 5.511, 0.0], [0.0, 0.0, 10.3]], "symbols": ["Al", "N", "Ga", "N", "Ga", "N", "Ga", "N", "Ga", "N", "Al", "N", "Ga", "N", "Ga", "N", "Ga", "N", "Ga", "N", "Ga", "N", "Ga", "N", "Ga", "N", "Ga", "N", "Ga", "N", "Ga", "N"], "positions_A": [[0.0, 1.84, 1.289], [-0.0, 1.879, 3.19], [1.584, 0.922, 3.846], [1.553, 0.937, 0.676], [0.0, 1.844, 6.422], [-0.0, 1.839, 8.37], [1.587, 0.919, 9.016], [1.589, 0.919, 5.796], [-1.587, 4.592, 1.289], [-1.556, 4.574, 3.244], [-0.0, 3.668, 3.84], [0.0, 3.633, 0.67], [-1.582, 4.589, 6.421], [-1.586, 4.593, 8.376], [-0.0, 3.671, 9.018], [-0.0, 3.671, 5.739], [3.182, 1.836, 1.28], [3.182, 1.838, 3.225], [4.78, 0.922, 3.846], [4.811, 0.937, 0.676], [3.182, 1.835, 6.431], [3.182, 1.834, 8.385], [4.777, 0.919, 9.016], [4.775, 0.919, 5.796], [1.587, 4.592, 1.289], [1.556, 4.574, 3.244], [3.182, 3.676, 3.855], [3.182, 3.677, 0.654], [1.582, 4.589, 6.421], [1.586, 4.593, 8.376], [3.182, 3.676, 9.005], [3.182, 3.674, 5.805]]}}, "second_layer": {"material": "Al0.625Ga0.375N", "cell": "one special quasirandom structure of 32 atoms", "unstrained_a_by_Vegards_law_A": 3.132, "mean_strain_in_plane_percent": 1.6, "strain_along_growth_axis_percent": -0.67, "mean_tensile_stress_in_plane_GPa": 7.4, "mean_bond_lengths_A": {"Al–N": 1.909, "Ga–N": 1.958}, "band_gap_eV": {"HSE06": 4.31, "HSE06 with spin–orbit coupling": 4.31}, "HSE06_valleys_above_conduction_edge_eV": {"Γ": [0.0], "U": [1.48, 1.5, 1.48], "K": [2.02], "M": [2.07, 2.17, 2.07]}, "r2SCAN_splitting_of_top_two_valence_bands_by_strain_and_the_cells_low_symmetry_eV": 0.2, "structure_before_relaxing": {"cell_A": [[6.364, 0.0, 0.0], [-3.182, 5.511, 0.0], [0.0, 0.0, 10.002]], "symbols": ["Al", "N", "Al", "N", "Al", "N", "Ga", "N", "Al", "N", "Ga", "N", "Ga", "N", "Al", "N", "Al", "N", "Al", "N", "Al", "N", "Ga", "N", "Al", "N", "Ga", "N", "Ga", "N", "Al", "N"], "positions_A": [[0.0, 1.837, 1.25], [0.0, 1.837, 3.126], [1.591, 0.919, 3.751], [1.591, 0.919, 0.625], [0.0, 1.837, 6.252], [0.0, 1.837, 8.127], [1.591, 0.919, 8.752], [1.591, 0.919, 5.626], [-1.591, 4.593, 1.25], [-1.591, 4.593, 3.126], [0.0, 3.674, 3.751], [0.0, 3.674, 0.625], [-1.591, 4.593, 6.252], [-1.591, 4.593, 8.127], [0.0, 3.674, 8.752], [0.0, 3.674, 5.626], [3.182, 1.837, 1.25], [3.182, 1.837, 3.126], [4.773, 0.919, 3.751], [4.773, 0.919, 0.625], [3.182, 1.837, 6.252], [3.182, 1.837, 8.127], [4.773, 0.919, 8.752], [4.773, 0.919, 5.626], [1.591, 4.593, 1.25], [1.591, 4.593, 3.126], [3.182, 3.674, 3.751], [3.182, 3.674, 0.625], [1.591, 4.593, 6.252], [1.591, 4.593, 8.127], [3.182, 3.674, 8.752], [3.182, 3.674, 5.626]]}, "structure_after_relaxing": {"cell_A": [[6.364, 0.0, 0.0], [-3.182, 5.511, 0.0], [0.0, 0.0, 10.031]], "symbols": ["Al", "N", "Al", "N", "Al", "N", "Ga", "N", "Al", "N", "Ga", "N", "Ga", "N", "Al", "N", "Al", "N", "Al", "N", "Al", "N", "Ga", "N", "Al", "N", "Ga", "N", "Ga", "N", "Al", "N"], "positions_A": [[0.0, 1.837, 1.245], [0.0, 1.796, 3.141], [1.591, 0.921, 3.728], [1.591, 0.924, 0.697], [-0.0, 1.832, 6.235], [-0.0, 1.876, 8.135], [1.591, 0.928, 8.77], [1.591, 0.957, 5.64], [-1.591, 4.59, 1.218], [-1.591, 4.634, 3.114], [-0.0, 3.675, 3.722], [0.0, 3.665, 0.653], [-1.591, 4.598, 6.261], [-1.591, 4.555, 8.224], [0.0, 3.667, 8.777], [0.0, 3.638, 5.671], [3.182, 1.837, 1.245], [3.182, 1.796, 3.141], [4.773, 0.921, 3.727], [4.773, 0.924, 0.697], [3.182, 1.832, 6.235], [3.182, 1.876, 8.135], [4.773, 0.928, 8.77], [4.773, 0.957, 5.64], [1.591, 4.59, 1.218], [1.591, 4.634, 3.114], [3.182, 3.675, 3.722], [3.182, 3.665, 0.653], [1.591, 4.598, 6.261], [1.591, 4.555, 8.224], [3.182, 3.667, 8.777], [3.182, 3.638, 5.671]]}}, "superlattice_before_relaxing": {"cell_A": [[6.364, 0.0, 0.0], [-3.182, 5.511, 0.0], [0.0, 0.0, 30.496]], "symbols": ["Al", "N", "Ga", "N", "Ga", "N", "Ga", "N", "Ga", "N", "Al", "N", "Ga", "N", "Ga", "N", "Ga", "N", "Ga", "N", "Ga", "N", "Ga", "N", "Ga", "N", "Ga", "N", "Ga", "N", "Ga", "N", "Al", "N", "Ga", "N", "Ga", "N", "Al", "N", "Ga", "N", "Ga", "N", "Ga", "N", "Ga", "N", "Al", "N", "Al", "N", "Al", "N", "Ga", "N", "Al", "N", "Ga", "N", "Ga", "N", "Al", "N", "Al", "N", "Al", "N", "Al", "N", "Ga", "N", "Al", "N", "Ga", "N", "Ga", "N", "Al", "N", "Al", "N", "Al", "N", "Al", "N", "Ga", "N", "Al", "N", "Al", "N", "Al", "N", "Ga", "N"], "positions_A": [[0.0, 1.84, 1.289], [0.0, 1.879, 3.19], [1.584, 0.922, 3.846], [1.553, 0.937, 0.676], [0.0, 1.844, 6.422], [0.0, 1.839, 8.37], [1.587, 0.919, 9.016], [1.589, 0.919, 5.796], [-1.587, 4.592, 1.289], [-1.556, 4.574, 3.244], [0.0, 3.668, 3.84], [0.0, 3.633, 0.67], [-1.582, 4.589, 6.421], [-1.586, 4.593, 8.376], [0.0, 3.671, 9.018], [0.0, 3.671, 5.739], [3.182, 1.836, 1.28], [3.182, 1.838, 3.225], [4.78, 0.922, 3.846], [4.811, 0.937, 0.676], [3.182, 1.835, 6.431], [3.182, 1.834, 8.385], [4.777, 0.919, 9.016], [4.775, 0.919, 5.796], [1.587, 4.592, 1.289], [1.556, 4.574, 3.244], [3.182, 3.676, 3.855], [3.182, 3.677, 0.654], [1.582, 4.589, 6.421], [1.586, 4.593, 8.376], [3.182, 3.676, 9.005], [3.182, 3.674, 5.805], [0.0, 1.84, 11.589], [0.0, 1.879, 13.49], [1.584, 0.922, 14.146], [1.553, 0.937, 10.976], [-1.587, 4.592, 11.59], [-1.556, 4.574, 13.545], [0.0, 3.668, 14.14], [0.0, 3.633, 10.97], [3.182, 1.836, 11.58], [3.182, 1.838, 13.525], [4.78, 0.922, 14.146], [4.811, 0.937, 10.976], [1.587, 4.592, 11.59], [1.556, 4.574, 13.545], [3.182, 3.676, 14.155], [3.182, 3.677, 10.955], [0.0, 1.837, 16.695], [0.0, 1.796, 18.591], [1.591, 0.921, 19.178], [1.591, 0.924, 16.147], [0.0, 1.832, 21.685], [-0.0, 1.876, 23.586], [1.591, 0.928, 24.22], [1.591, 0.957, 21.09], [-1.591, 4.59, 16.668], [-1.591, 4.634, 18.564], [-0.0, 3.675, 19.173], [0.0, 3.665, 16.104], [-1.591, 4.598, 21.711], [-1.591, 4.555, 23.675], [0.0, 3.667, 24.227], [0.0, 3.638, 21.122], [3.182, 1.837, 16.695], [3.182, 1.796, 18.591], [4.773, 0.921, 19.178], [4.773, 0.924, 16.147], [3.182, 1.832, 21.685], [3.182, 1.876, 23.586], [4.773, 0.928, 24.22], [4.773, 0.957, 21.09], [1.591, 4.59, 16.668], [1.591, 4.634, 18.564], [3.182, 3.675, 19.173], [3.182, 3.665, 16.104], [1.591, 4.598, 21.711], [1.591, 4.555, 23.675], [3.182, 3.667, 24.227], [3.182, 3.638, 21.122], [0.0, 1.837, 26.726], [0.0, 1.796, 28.622], [1.591, 0.921, 29.209], [1.591, 0.924, 26.178], [-1.591, 4.59, 26.699], [-1.591, 4.634, 28.595], [-0.0, 3.675, 29.203], [0.0, 3.665, 26.134], [3.182, 1.837, 26.726], [3.182, 1.796, 28.622], [4.773, 0.921, 29.209], [4.773, 0.924, 26.178], [1.591, 4.59, 26.699], [1.591, 4.634, 28.595], [3.182, 3.675, 29.203], [3.182, 3.665, 26.134]]}, "superlattice_after_relaxing": {"cell_A": [[6.364, 0.0, 0.0], [-3.182, 5.511, 0.0], [0.0, 0.0, 30.496]], "symbols": ["Al", "N", "Ga", "N", "Ga", "N", "Ga", "N", "Ga", "N", "Al", "N", "Ga", "N", "Ga", "N", "Ga", "N", "Ga", "N", "Ga", "N", "Ga", "N", "Ga", "N", "Ga", "N", "Ga", "N", "Ga", "N", "Al", "N", "Ga", "N", "Ga", "N", "Al", "N", "Ga", "N", "Ga", "N", "Ga", "N", "Ga", "N", "Al", "N", "Al", "N", "Al", "N", "Ga", "N", "Al", "N", "Ga", "N", "Ga", "N", "Al", "N", "Al", "N", "Al", "N", "Al", "N", "Ga", "N", "Al", "N", "Ga", "N", "Ga", "N", "Al", "N", "Al", "N", "Al", "N", "Al", "N", "Ga", "N", "Al", "N", "Al", "N", "Al", "N", "Ga", "N"], "positions_A": [[0.0, 1.833, 1.267], [0.0, 1.875, 3.178], [1.584, 0.922, 3.838], [1.553, 0.937, 0.632], [0.0, 1.843, 6.418], [0.0, 1.839, 8.375], [1.586, 0.917, 9.018], [1.589, 0.919, 5.796], [-1.587, 4.6, 1.283], [-1.556, 4.575, 3.244], [0.0, 3.666, 3.827], [-0.0, 3.635, 0.682], [-1.582, 4.588, 6.412], [-1.585, 4.592, 8.379], [0.0, 3.67, 9.019], [-0.0, 3.668, 5.734], [3.182, 1.828, 1.26], [3.182, 1.834, 3.216], [4.78, 0.922, 3.838], [4.811, 0.937, 0.632], [3.182, 1.834, 6.429], [3.182, 1.833, 8.393], [4.778, 0.917, 9.018], [4.775, 0.919, 5.796], [1.587, 4.6, 1.283], [1.556, 4.575, 3.244], [3.182, 3.674, 3.843], [3.182, 3.678, 0.671], [1.582, 4.588, 6.412], [1.586, 4.592, 8.379], [3.182, 3.676, 9.005], [3.182, 3.672, 5.803], [0.0, 1.84, 11.594], [0.0, 1.881, 13.502], [1.584, 0.924, 14.154], [1.553, 0.936, 10.987], [-1.587, 4.591, 11.598], [-1.555, 4.572, 13.563], [-0.0, 3.667, 14.158], [-0.0, 3.632, 10.981], [3.182, 1.836, 11.584], [3.182, 1.838, 13.536], [4.78, 0.924, 14.154], [4.811, 0.936, 10.987], [1.587, 4.591, 11.598], [1.555, 4.572, 13.563], [3.182, 3.674, 14.171], [3.182, 3.678, 10.964], [-0.0, 1.838, 16.675], [-0.0, 1.797, 18.572], [1.591, 0.923, 19.173], [1.589, 0.922, 16.115], [-0.0, 1.833, 21.689], [0.0, 1.877, 23.587], [1.592, 0.929, 24.229], [1.59, 0.958, 21.083], [-1.585, 4.595, 16.663], [-1.587, 4.637, 18.555], [0.0, 3.674, 19.17], [-0.0, 3.668, 16.07], [-1.592, 4.599, 21.713], [-1.591, 4.555, 23.675], [-0.0, 3.667, 24.235], [-0.0, 3.638, 21.117], [3.182, 1.831, 16.68], [3.182, 1.793, 18.575], [4.773, 0.923, 19.173], [4.775, 0.922, 16.115], [3.182, 1.834, 21.686], [3.182, 1.878, 23.585], [4.772, 0.929, 24.229], [4.774, 0.958, 21.083], [1.585, 4.595, 16.663], [1.587, 4.637, 18.555], [3.182, 3.675, 19.162], [3.182, 3.671, 16.133], [1.592, 4.599, 21.713], [1.591, 4.555, 23.675], [3.182, 3.667, 24.237], [3.182, 3.639, 21.112], [-0.0, 1.838, 26.736], [-0.0, 1.797, 28.626], [1.587, 0.919, 29.222], [1.592, 0.924, 26.184], [-1.59, 4.589, 26.712], [-1.589, 4.633, 28.604], [0.0, 3.672, 29.226], [-0.0, 3.666, 26.138], [3.182, 1.837, 26.742], [3.182, 1.795, 28.638], [4.777, 0.919, 29.222], [4.772, 0.924, 26.184], [1.59, 4.589, 26.712], [1.589, 4.633, 28.604], [3.182, 3.677, 29.221], [3.182, 3.665, 26.142]]}, "run_times": ["r²SCAN+rVV10 relaxation of a strained layer in VASP, 2 runs (32 atoms): 1,132 to 1,412 s each on 16 vCPUs (AMD EPYC, Intel Xeon).", "r²SCAN and HSE06 levels of a strained layer in VASP, 2 runs (32 atoms): 1,688 to 2,691 s each on 16 vCPUs (AMD EPYC, Intel Xeon).", "r²SCAN levels of a strained layer, without and with spin–orbit coupling, in VASP, 2 runs (32 atoms): 682 to 847 s each on 16 vCPUs (Intel Xeon).", "r²SCAN relaxation of the superlattice in VASP, 2 runs (96 atoms): 1,403 to 3,861 s each on 60 vCPUs (AMD EPYC)."]}